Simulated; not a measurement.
{"formula": "C15H10N2OS", "space_group": "P-1", "property": "Bader charges", "method": {"name": "r²SCAN+rVV10, with Bader's analysis of the density", "program": "our DFT code", "known_error": "In our tests on over 100 crystals, our DFT code's and VASP's mean charges of an element differed by 0.01 e in the median, and by about 0.3 e at most, in perchlorates, where our DFT code's match a calculation with all the electrons."}, "notes": ["Sites are numbered by element in the order of the structure's list, and are given only where an element's atoms differ by 0.05 e or more.", "A Bader charge is not an oxidation state: in a salt it's usually smaller, and in an alloy it also counts how the atoms share the space.", "Our own script averages the atoms' charges, and gives any maximum of the density on a bond between two like atoms of a non-metal or metalloid to those atoms.", "The remaining notes are on the crystal's structure and ground state.", "In a crystal of molecules, the gap in r²SCAN+rVV10 was typically 35 to 45% narrower than by G₀W₀ in our tests."], "structure": {"cell": {"a": 7.4, "b": 8.389, "c": 11.307, "alpha": 99.73, "beta": 94.16, "gamma": 116}, "sites": [["C", "2i", 0.0223, 0.0698, 0.3328], ["C", "2i", 0.0437, 0.2788, 0.5167], ["C", "2i", 0.1345, 0.1926, 0.4452], ["C", "2i", 0.1526, 0.3991, 0.6278], ["C", "2i", 0.1676, 0.5846, 0.8607], ["C", "2i", 0.1842, 0.4612, 0.9243], ["C", "2i", 0.2359, 0.7664, 0.9165], ["C", "2i", 0.2315, 0.2309, 0.0609], ["C", "2i", 0.2703, 0.5234, 0.0469], ["C", "2i", 0.3198, 0.8244, 0.0398], ["C", "2i", 0.3356, 0.2242, 0.4842], ["C", "2i", 0.3384, 0.7056, 0.1049], ["C", "2i", 0.3519, 0.431, 0.6662], ["C", "2i", 0.4302, 0.1381, 0.4118], ["C", "2i", 0.4415, 0.3444, 0.5957], ["H", "2i", 0.1118, 0.7504, 0.5147], ["H", "2i", 0.0699, 0.1585, 0.0215], ["H", "2i", 0.1267, 0.3199, 0.8788], ["H", "2i", 0.2236, 0.8599, 0.8649], ["H", "2i", 0.2602, 0.1695, 0.1328], ["H", "2i", 0.3227, 0.2254, -0.0099], ["H", "2i", 0.375, 0.9653, 0.0857], ["H", "2i", 0.4055, 0.7527, 0.2002], ["H", "2i", 0.4371, 0.5219, 0.7524], ["H", "2i", 0.4039, 0.6294, 0.3733], ["O", "2i", 0.2875, 0.4147, 0.1185], ["N", "2i", 0.0673, 0.0306, 0.7587], ["N", "2i", 0.4887, 0.9295, 0.6464], ["S", "2i", 0.0299, 0.5059, 0.7105]], "relaxed_in": "r²SCAN+rVV10", "starting_structure": "a measured one from the Crystallography Open Database"}, "values": {"mean_charges_e": {"C": 0.18, "H": 0.08, "O": -1.17, "N": -1.25, "S": 0.17}, "charges_of_unlike_sites_e": {"C1": 0.94, "C2": 0.02, "C3": 0.11, "C4": -0.17, "C5": -0.17, "C6": -0.01, "C7": -0.02, "C8": 0.44, "C9": 0.52, "C10": -0.03, "C11": 0.11, "C12": -0.02, "C13": 0.02, "C14": 0.92, "C15": 0.01, "H1": 0.11, "H2": 0.05, "H3": 0.11, "H4": 0.09, "H5": 0.04, "H6": 0.06, "H7": 0.06, "H8": 0.09, "H9": 0.13, "H10": 0.1}, "mean_basin_volumes_Å3": {"C": 10.3, "H": 6.3, "O": 13.5, "N": 24.0, "S": 25.9}}, "ground_state": {"method": "r²SCAN+rVV10", "program": "our DFT code", "energy_above_hull_meV_per_atom": 295, "magnetic_order": "none"}, "notes_on_the_results": {"notes": ["The remaining notes are on the crystal's structure and ground state.", "Its volume ends 8% smaller than in the measured structure from which it began. The calculation leaves out thermal and zero-point expansion."]}, "run_times": {"this_property": ["Our DFT code, r²SCAN+rVV10 single point with Bader charges (58 atoms, 75 k-points): 29 s on 16 vCPUs (AMD EPYC)."]}}